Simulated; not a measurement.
{"material": "amorphous Ta₅₂Al₄₈ oxide", "family": "optical oxide films and glasses", "design": {"base": "Ta", "second": "Al", "second_percent": 48, "third": null, "third_percent": 0, "fourth": null, "fourth_percent": 0}, "nominal_atomic_percent": {"Al": 15.89, "O": 66.89, "Ta": 17.22}, "method": "One cell of this glass, which learned potentials quenched from the melt and DFT then relaxed. One cell's values scatter about the glass's. Springs kept the hot anions from pairing. So fast a quench leaves more disorder than a real glass has, and the composition may really crystallise or unmix. VASP then calculated the cells in r²SCAN+rVV10 at one k-point, without spin. A cell counts as relaxed if no force is over 0.15 eV/Å. A learned potential proposes how the ions follow a strain or a field, and directions in which it slides are pinned. That can leave one cell's modulus a fifth too high. The moduli are Voigt's averages, an upper bound. Neighbours are counted within 1.32 times the cation's usual distance to its three nearest anions, and their means are over the cations. The mean bond length averages each kind of bond's median. The formation energy is from the elements' crystals and molecules, whose runs had their own cutoff and k-meshes, with no correction. The electrons' responses are plain r²SCAN's. The spectrum is of independent electrons on a finer mesh, with the empty bands raised by HSE06's shift. Tauc's line is fitted where α is 30,000 to 200,000 per cm, and no gap is given where it ends well below the cells' lowest transitions. The index is at 633 nm, from ε∞ in a finite field, with that spectrum's dispersion.", "check_against_measurements": {"summary": "Against measurements on dense films and bulk glasses of oxides and oxynitrides, this method's mean error, and its root-mean-square error in a change, were: density 1% low and 5% (45 cases); Young's modulus 18% low and 21% (29 cases); index 1% high and 3% (34 cases); dielectric constant κ 3% low and 37% (76 cases); Tauc gap 13% low and 23% (31 cases, and 1 with no value). Over amorphous materials of all sorts, they were 1% high and 2% for 50 bond lengths, and 1% high and 13% for 53 coordination numbers. No formation energy or thermal conductivity was compared.", "properties": {"density": {"bar": "met", "least_change_taken_as_resolved": "12%"}, "Young's modulus": {"bar": "missed, with an error in a change of 21% (23% among films), against a bar of 11% and 64% for predicting no change", "least_change_taken_as_resolved": "26%"}, "refractive index": {"bar": "missed, with an error in a change of 4.1% among films, against a bar of 3.5% and 19% for predicting no change", "least_change_taken_as_resolved": "7%"}, "dielectric constant κ": {"bar": "missed, with an error in a change of 37% (45% among films), against a bar of 15% and 90% for predicting no change", "least_change_taken_as_resolved": "57%"}, "Tauc gap": {"bar": "missed, with an error in a change of 23%, against a bar of 9% and 39% for predicting no change", "least_change_taken_as_resolved": "26%"}, "mean bond length": {"bar": "missed, with an error in a change of 2.7% among films, against a bar of 2% and 22% for predicting no change", "least_change_taken_as_resolved": "4%"}, "mean coordination number": {"bar": "missed, with an error in a change of 13% (15% among films), against a bar of 10% and 69% for predicting no change", "least_change_taken_as_resolved": "17%"}}}, "atoms_in_the_cell": {"Al": 16, "O": 69, "Ta": 18}, "density_g_per_cm3": 6.353, "youngs_modulus_gpa": 136.734, "mean_coordination": 5.412, "mean_bond_length_angstrom": 1.921, "formation_energy_ev_per_atom": -3.097, "bulk_modulus_gpa": 113.123, "shear_modulus_gpa": 52.649, "failures": [], "structure_from_the_learned_potential": {"cubic_cell_side_angstrom": 10.821, "positions_angstrom": {"Al": [[0.564, 5.099, 0.642], [0.191, 1.28, 4.672], [1.422, 2.021, 1.433], [1.958, 10.597, 9.936], [0.268, 9.193, 8.401], [2.752, 4.594, 2.224], [6.992, 3.339, 5.978], [6.724, 5.43, 4.454], [9.993, 1.215, 8.51], [6.561, 2.029, 0.98], [9.992, 8.633, 5.184], [4.242, 0.761, 0.258], [0.281, 4.128, 8.465], [9.141, 2.801, 10.788], [1.324, 6.979, 9.711], [2.649, 5.151, 5.253]], "O": [[0.631, 0.211, 8.748], [10.215, 5.039, 7.174], [8.339, 1.885, 1.531], [6.362, 0.325, 0.317], [6.263, 6.948, 5.061], [8.636, 10.04, 1.116], [6.123, 9.428, 9.014], [1.664, 1.248, 5.66], [3.773, 10.531, 9.655], [9.469, 6.843, 5.577], [7.348, 3.066, 10.473], [9.474, 5.128, 3.31], [1.23, 8.955, 10.129], [9.055, 7.462, 1.74], [5.152, 7.332, 10.438], [1.914, 9.047, 7.462], [5.282, 7.299, 7.55], [0.615, 1.406, 2.919], [5.861, 2.248, 2.616], [0.97, 5.556, 4.873], [2.383, 0.958, 0.397], [0.169, 7.296, 8.439], [6.682, 10.47, 6.706], [5.671, 4.07, 4.921], [7.006, 3.339, 7.667], [3.145, 10.261, 4.232], [7.644, 8.151, 10.344], [0.174, 9.955, 1.61], [3.091, 3.509, 5.318], [4.511, 1.498, 5.329], [4.967, 2.377, 10.817], [5.296, 7.794, 2.346], [6.851, 5.508, 2.725], [9.974, 8.86, 7.005], [1.434, 3.105, 7.632], [8.251, 9.268, 5.065], [0.064, 7.985, 3.747], [3.149, 2.911, 2.813], [10.016, 2.888, 9.157], [5.716, 9.459, 4.339], [0.206, 6.936, 0.306], [10.568, 1.72, 0.629], [5.804, 1.301, 8.548], [4.398, 10.672, 1.777], [7.163, 5.84, 0.373], [0.415, 10.098, 5.174], [2.911, 7.19, 9.032], [4.171, 3.125, 8.056], [7.592, 7.883, 7.402], [10.456, 2.997, 5.042], [1.565, 3.71, 1.104], [2.736, 8.339, 2.512], [4.111, 5.15, 1.234], [9.651, 9.272, 9.66], [8.026, 4.642, 5.391], [4.398, 9.242, 6.567], [9.476, 0.956, 6.809], [2.459, 7.921, 5.291], [7.26, 1.844, 5.163], [3.254, 5.659, 3.712], [8.294, 6.044, 8.783], [3.057, 5.78, 6.781], [3.218, 0.493, 7.317], [8.559, 0.704, 9.412], [9.646, 4.477, 0.679], [1.372, 5.843, 2.137], [9.348, 0.628, 3.984], [5.769, 5.183, 9.178], [1.022, 5.143, 9.707]], "Ta": [[2.223, 10.161, 5.832], [1.706, 7.189, 3.556], [5.46, 6.384, 1.158], [8.548, 5.716, 1.74], [6.289, 8.546, 5.96], [3.34, 7.523, 7.289], [6.612, 7.02, 9.105], [9.726, 0.636, 2.045], [7.605, 10.09, 10.188], [9.376, 6.94, 7.49], [10.164, 8.664, 0.553], [8.163, 0.329, 5.67], [2.94, 2.398, 6.84], [4.334, 9.361, 3.017], [4.644, 2.676, 3.96], [10.045, 4.784, 5.128], [4.992, 10.635, 8.047], [5.839, 3.331, 9.128]]}}, "structure_relaxed_by_dft": {"cubic_cell_side_angstrom": 10.78, "positions_angstrom": {"Al": [[0.518, 5.06, 0.611], [0.194, 1.224, 4.66], [1.53, 2.019, 1.531], [1.951, 10.533, 9.952], [0.264, 9.178, 8.352], [2.731, 4.567, 2.14], [6.948, 3.313, 5.963], [6.681, 5.376, 4.407], [10.006, 1.235, 8.538], [6.525, 2.089, 0.989], [9.947, 8.591, 5.133], [4.263, 0.757, 0.264], [0.304, 4.152, 8.434], [9.092, 2.697, 10.715], [1.298, 7.004, 9.717], [2.653, 5.152, 5.203]], "O": [[0.69, 0.231, 8.715], [10.194, 5.021, 7.13], [8.292, 1.887, 1.538], [6.277, 0.389, 0.304], [6.229, 6.892, 5.028], [8.494, 10.052, 1.118], [6.15, 9.349, 9.009], [1.648, 1.23, 5.688], [3.773, 10.457, 9.634], [9.432, 6.803, 5.519], [7.301, 3.124, 10.459], [9.448, 5.079, 3.279], [1.193, 8.9, 10.072], [8.918, 7.441, 1.823], [5.175, 7.374, 10.422], [1.906, 8.979, 7.409], [5.292, 7.273, 7.54], [0.641, 1.335, 2.934], [5.815, 2.333, 2.601], [0.973, 5.513, 4.801], [2.401, 0.927, 0.433], [0.174, 7.287, 8.407], [6.634, 10.411, 6.697], [5.618, 4.047, 4.924], [7.005, 3.326, 7.653], [3.121, 10.203, 4.212], [7.767, 8.195, 10.385], [0.037, 9.821, 1.568], [3.034, 3.484, 5.235], [4.498, 1.476, 5.274], [4.913, 2.41, 10.76], [5.312, 7.75, 2.365], [6.805, 5.411, 2.672], [9.951, 8.827, 6.942], [1.457, 3.141, 7.605], [8.191, 9.203, 5.048], [0.073, 7.971, 3.71], [3.054, 2.816, 2.714], [10.037, 2.916, 9.133], [5.69, 9.43, 4.346], [0.04, 6.888, 0.276], [10.572, 1.698, 0.673], [5.839, 1.262, 8.581], [4.412, 10.678, 1.817], [7.144, 5.886, 0.32], [0.419, 10.068, 5.147], [2.906, 7.147, 9.03], [4.202, 3.102, 7.978], [7.588, 7.867, 7.389], [10.41, 2.942, 5.036], [1.526, 3.691, 1.067], [2.741, 8.315, 2.448], [4.102, 5.096, 1.156], [9.575, 9.383, 9.527], [7.986, 4.606, 5.355], [4.362, 9.185, 6.554], [9.389, 0.92, 6.892], [2.493, 7.817, 5.237], [7.222, 1.817, 5.157], [3.265, 5.586, 3.637], [8.309, 6.04, 8.785], [3.066, 5.701, 6.763], [3.256, 0.506, 7.292], [8.613, 0.923, 9.61], [9.589, 4.416, 0.651], [1.391, 5.862, 2.038], [9.308, 0.606, 3.994], [5.753, 5.214, 9.133], [1.036, 5.167, 9.669]], "Ta": [[2.24, 10.117, 5.829], [1.702, 7.163, 3.495], [5.444, 6.348, 1.161], [8.512, 5.662, 1.711], [6.27, 8.482, 5.946], [3.344, 7.448, 7.285], [6.638, 7.028, 9.122], [9.696, 0.634, 2.03], [7.572, 10.162, 10.142], [9.359, 6.91, 7.442], [9.901, 8.581, 0.484], [8.14, 0.311, 5.663], [2.929, 2.404, 6.797], [4.334, 9.321, 3.004], [4.559, 2.68, 3.929], [10.004, 4.738, 5.095], [4.991, 10.577, 8.032], [5.823, 3.352, 9.107]]}}, "run_times": ["melt and quench on the learned potential PET-MAD-S 1.6 (with VASP's single points, to correct its pressure), 6 runs (102 to 103 atoms): 5,646 to 7,808 s each on 4 vCPUs (AMD EPYC).", "r²SCAN+rVV10 relaxation in VASP, 6 runs (102 to 103 atoms): 384 to 3,639 s each on 16 vCPUs (AMD EPYC, Intel Xeon).", "r²SCAN response to a field in VASP, 4 runs (102 to 103 atoms): 899 to 1,480 s each on 16 vCPUs (AMD EPYC, Intel Xeon).", "r²SCAN+rVV10 force constants in VASP, 4 runs (102 to 103 atoms): 444 to 668 s each on 16 vCPUs (AMD EPYC, Intel Xeon).", "r²SCAN+rVV10 elastic constants in VASP, 6 runs (102 to 103 atoms): 708 to 1,520 s each on 16 vCPUs (AMD EPYC, Intel Xeon).", "HSE06 levels in VASP, 4 runs (102 to 103 atoms): 190 to 359 s each on 16 vCPUs (Intel Xeon).", "r²SCAN optical spectrum in VASP, 4 runs (102 to 103 atoms): 437 to 1,013 s each on 16 vCPUs (AMD EPYC, Intel Xeon)."]}